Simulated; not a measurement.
{"formula": "Cs3CeU2S6", "space_group": "C2/m", "property": "relaxed structure and formation energy", "method": {"name": "r²SCAN+rVV10", "program": "dft", "known_error": "On compounds of Pa to Cm in our tests, with or without rVV10, it missed over 50 measured formation enthalpies by 0.07 to 0.08 eV per atom and 147 volumes by 2.2% on average. Its competing phases and elements may have used any of our builds. Put on one zero, their energies agreed within 0.13 meV per atom in nine of ten, but about one magnetic run in fifty ended in another state."}, "notes": ["A learned potential took the relaxation's first steps, and DFT finished it. No distortion of lower symmetry was looked for, except any that an order of spins or orbitals brings, so the crystal may be unstable against one.", "The values with spin–orbit coupling rest on a further run, with no atom moved and the spins started along c. All the others leave it out. With Pa to Cm we haven't tested the coupling's effect on the formation energy against measurement, and it can differ much between functionals and between programs.", "The hull is built from a list of measured and predicted phases of these elements, in the same method. Most of those were relaxed by a learned potential and then loosely by DFT, which in a few left the potential's cell as it was.", "In our tests the cohesive energies of Th to Cm missed by up to 1 eV per atom.", "A label such as Cs1 counts that element's sites, in the structure's order.", "The formation energy is relative to bcc Cs, fcc Ce, α-U and orthorhombic S₈.", "Our list of phases has no other structure of this formula, so none was compared.", "r²SCAN leaves the 4f electron of trivalent Ce at the Fermi level, which can make an insulator a metal. A partly filled 4f shell has several states in r²SCAN, and a calculation can end in one that is up to 0.1 eV per atom above the lowest.", "A partly filled 5f shell has several states in r²SCAN, and a calculation can end in one that is up to 0.1 eV per atom above the lowest, with another gap and another ranking of the magnetic orders.", "The moments on uranium are the spins alone, without the orbital moment, which opposes the spin and is usually as large or larger. The real moments on uranium, and their order, may be quite different, or they may vanish.", "Uranium has no stable isotope, so this crystal is radioactive.", "Its gap is called direct or indirect in the zone of the magnetic cell, which is twice as large as the crystal's primitive cell and folds its bands. r²SCAN puts the filled 5f levels of uranium too high and the empty ones too low, so the real gap may be much wider than r²SCAN's.", "With spin–orbit coupling a gap in r²SCAN+rVV10 is usually too narrow, so it needn't be nearer the real one than the gap without.", "r²SCAN+rVV10 can choose the wrong magnetic order, or give one to a crystal that really has none.", "The moment on Ce is the spin alone, without the orbital moment, which opposes the spin and is usually larger."], "structure": {"cell": {"a": 7.275, "b": 12.597, "c": 8.421, "beta": 106.73}, "sites": [["Cs", "2a", 0, 0, 0], ["Cs", "4g", 0, 0.3349, 0], ["Ce", "2d", 0, 0.5, 0.5], ["U", "4h", 0, 0.1665, 0.5], ["S", "4i", 0.225, 0, 0.6874], ["S", "8j", 0.2314, 0.3312, 0.6878]], "relaxed_in": "r²SCAN+rVV10", "before_relaxation": {"source": "a calculated one from the Alexandria database", "space_group": "C2/m", "cell": {"a": 7.182, "b": 12.438, "c": 8.465, "beta": 106.43}, "sites": [["Cs", "2a", 0, 0, 0], ["Cs", "4g", 0, 0.3351, 0], ["Ce", "2d", 0, 0.5, 0.5], ["U", "4h", 0, 0.1668, 0.5], ["S", "4i", 0.2182, 0, 0.6827], ["S", "8j", 0.2326, 0.3287, 0.6836]]}}, "values": {"formation_energy_eV_per_atom": -1.876, "energy_above_hull_meV_per_atom": 6, "cohesive_energy_eV_per_atom": 4.97, "band_gap_eV": 0.1, "gap_is_direct": true, "least_direct_gap_eV": 0.1, "density_g_per_cm3": 5.42, "volume_Å3_per_atom": 30.79, "magnetic_order": "antiferromagnetic", "kind_of_order_is_decided_in_this_method": true, "net_moment_μB_per_formula_unit": 0.0, "formation_energy_with_spin_orbit_eV_per_atom": -1.861, "band_gap_with_spin_orbit_eV": 0.0, "dimensions_of_bonding": 3, "is_polar": false, "nearest_neighbours_Å": {"U–S": 2.84, "Ce–S": 2.88, "Cs–S": 3.48}, "neighbours": {"Cs1": "6 S (2 at 3.48 and 4 at 3.51 Å)", "Cs2": "6 S (2 at 3.49, 2 at 3.50 and 2 at 3.51 Å)", "Ce": "6 S (2 at 2.88 and 4 at 2.89 Å) [CeS₆ octahedron, angles 85 to 95°]", "U": "6 S (2 at 2.84 and 4 at 2.85 Å) [US₆ octahedron, angles 85 to 94°]", "S1": "2 U at 2.84 Å, 1 Ce at 2.88 Å and 3 Cs (1 at 3.48 and 2 at 3.50 Å)", "S2": "2 U at 2.85 Å, 1 Ce at 2.89 Å and 3 Cs (1 at 3.49 and 2 at 3.51 Å)"}, "lowest_mixture_of_other_formulas": [{"formula": "CsUS2", "space_group": "P6_3/mmc", "share_of_atoms": 0.667, "formation_energy_eV_per_atom": -1.758, "structure_is_from": "Alexandria"}, {"formula": "CsCeS2", "space_group": "P6_3/mmc", "share_of_atoms": 0.333, "formation_energy_eV_per_atom": -2.132, "structure_is_by_analogy": true}], "energy_above_that_mixture_meV_per_atom": 6}, "notes_on_the_results": {"notes": ["Through its 6 S, Ce shares edges with 6 U. Through its 6 S, U shares edges with 3 Ce and 3 U. That count leaves out Cs.", "With spin–orbit coupling any gap is at most 0.05 eV."]}, "run_times": {"relaxation_and_ground_state": ["The learned potential PET-OMat, first guess at the structure, which DFT may not use (12 atoms): 9 s on 4 vCPUs (AMD EPYC).", "r²SCAN+rVV10 single point (12 atoms, 30 k-points, spin-polarised): 4.8 min on 4 vCPUs (Intel Xeon).", "r²SCAN+rVV10 single point, 17 runs (spin-polarised): from 68 s (12 atoms, 192 k-points, light settings) to 19 min (24 atoms, 96 k-points, light settings) on 16 vCPUs, summing to 73 min.", "r²SCAN+rVV10 relaxation, 3 runs (spin-polarised): from 3.2 min (12 atoms, 100 k-points, 3 steps) to 15 min (24 atoms, 60 k-points, 6 steps) on 16 vCPUs (Intel Xeon), summing to 24 min.", "r²SCAN+rVV10 single point, 5 runs (light settings): from 22 s (12 atoms, 160 k-points) to 3.3 min (24 atoms, 90 k-points, spin-polarised) on 16 vCPUs, summing to 6.9 min.", "r²SCAN+rVV10 single point with band energies, 3 runs (24 atoms, spin-polarised): from 5.4 min (24 k-points, bands at 10 k-points) to 10 min (147 k-points, bands at 77 k-points) on 16 vCPUs (Intel Xeon), summing to 25 min.", "r²SCAN+rVV10+SOC single point with band energies (24 atoms, 24 k-points, bands at 10 k-points): 54 min on 16 vCPUs (Intel Xeon).", "Together these used 49 vCPU-hours."]}}